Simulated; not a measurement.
{"formula": "Bi5S8", "space_group": "F-43m", "property": "Bader charges", "method": {"name": "r²SCAN+rVV10, with Bader's analysis of the density", "program": "our DFT code", "known_error": "In our tests on over 100 crystals, our DFT code's and VASP's mean charges of an element differed by 0.01 e in the median, and by about 0.3 e at most, in perchlorates, where our DFT code's match a calculation with all the electrons."}, "notes": ["Sites are numbered by element in the order of the structure's list, and are given only where an element's atoms differ by 0.05 e or more.", "A Bader charge is not an oxidation state: in a salt it's usually smaller, and in an alloy it also counts how the atoms share the space.", "Our own script averages the atoms' charges, and gives any maximum of the density on a bond between two like atoms of a non-metal or metalloid to those atoms.", "Electrons between the atoms, as in an electride, count as an atom's unless the density has a maximum there.", "The values leave out spin–orbit coupling."], "caution": "The crystal's structure or ground state is in some doubt; see the notes after the results.", "values": {"mean_charges_e": {"Bi": 1.37, "S": -0.86}, "charges_of_unlike_sites_e": {"S1": -0.89, "S2": -0.82}, "mean_basin_volumes_Å3": {"Bi": 23.2, "S": 33.3}}, "structure": {"cell": {"a": 11.56}, "sites": [["Bi", "4a", 0, 0, 0], ["Bi", "16e", 0.3828, 0.3828, 0.3828], ["S", "16e", 0.1293, 0.1293, 0.1293], ["S", "16e", 0.6178, 0.6178, 0.6178]], "relaxed_in": "r²SCAN+rVV10", "starting_structure": "a calculated one from the Alexandria database"}, "ground_state": {"method": "r²SCAN+rVV10", "program": "our DFT code", "energy_above_hull_meV_per_atom": 138, "magnetic_order": "ferromagnetic", "kind_of_order_is_decided_in_this_method": false}, "notes_on_the_results": {"notes": ["The remaining notes are on the crystal's structure and ground state.", "The magnetic order is undecided, since no order with opposed spins was tried. DFT often gives a metal weak moments that the real one lacks, so this one's may not be real."]}, "run_times": {"this_property": ["Our DFT code, r²SCAN+rVV10 single point with Bader charges (13 atoms, 6×6×6 k-mesh, spin-polarised): 27 s on 16 vCPUs (AMD EPYC)."]}}